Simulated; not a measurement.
{"material": "amorphous In₅₆Al₂₃Sn₁₄Zn₇ oxide", "family": "amorphous oxide semiconductors", "design": {"base": "In", "second": "Zn", "second_percent": 7, "third": "Sn", "third_percent": 14, "fourth": "Al", "fourth_percent": 23}, "nominal_atomic_percent": {"Al": 9.07, "In": 22.09, "O": 60.55, "Sn": 5.52, "Zn": 2.76}, "method": "The learned potential PET-MAD-S 1.6 cooled 6 melts of about 102 atoms (starting temperature 3100 to 3600 K) at 69 to 230 K/ps, with its pressure corrected to DFT's, to 45% of their starting temperature, and then to 300 K in a few ps. r²SCAN+rVV10 then relaxed each glass's atoms and volume at 0 K. Springs kept the hot anions from pairing. So fast a quench leaves more disorder than a real glass has, and the composition may really crystallise or unmix. VASP then calculated the cells in r²SCAN+rVV10 at one k-point, without spin. A cell counts as relaxed if no force is over 0.15 eV/Å. A learned potential proposes how the ions follow a strain or a field, and directions in which it slides are pinned. That can leave one cell's modulus a fifth too high. The moduli are Voigt's averages, an upper bound. Neighbours are counted within 1.32 times the cation's usual distance to its three nearest anions, and their means are over the cations. The mean bond length averages each kind of bond's median. The formation energy is from the elements' crystals and molecules, whose runs had their own cutoff and k-meshes, with no correction. The electrons' responses are plain r²SCAN's. ε∞ is from our DFT code, by perturbation theory on a 3×3×3 mesh, with the cells as VASP had relaxed them. The ions' part of κ is VASP's, with Born charges from a finite field at one k-point. The spectrum is VASP's, of independent electrons on a 3×3×3 mesh, with the empty bands raised by HSE06's shift. Tauc's line is fitted where α is 30,000 to 200,000 per cm, and no gap is given where it ends well below the cells' lowest transitions. The index is at 633 nm, from our DFT code's ε∞, with that spectrum's dispersion.", "check_against_measurements": {"summary": "Against measurements on dense films and bulk glasses of oxides and oxynitrides, this method's mean error, and its root-mean-square error in a change, were: density 1% low and 5% (45 cases); Young's modulus 18% low and 21% (29 cases); index 1% high and 3% (34 cases); dielectric constant κ 3% low and 37% (76 cases); Tauc gap 13% low and 23% (31 cases, and 1 with no value). Over amorphous materials of all sorts, they were 1% high and 2% for 50 bond lengths, and 1% high and 13% for 53 coordination numbers. No formation energy or thermal conductivity was compared. Those cases had ε∞ from VASP's finite field at one k-point, so the index and κ with our DFT code's ε∞ haven't been compared with measurements.", "properties": {"density": {"bar": "met", "least_change_taken_as_resolved": "12%"}, "Young's modulus": {"bar": "missed, with an error in a change of 21% (23% among films), against a bar of 11% and 64% for predicting no change", "least_change_taken_as_resolved": "26%"}, "refractive index": {"bar": "missed, with an error in a change of 4.1% among films, against a bar of 3.5% and 19% for predicting no change", "least_change_taken_as_resolved": "7%"}, "dielectric constant κ": {"bar": "missed, with an error in a change of 37% (45% among films), against a bar of 15% and 90% for predicting no change", "least_change_taken_as_resolved": "57%"}, "mean bond length": {"bar": "missed, with an error in a change of 2.7% among films, against a bar of 2% and 22% for predicting no change", "least_change_taken_as_resolved": "4%"}, "mean coordination number": {"bar": "missed, with an error in a change of 13% (15% among films), against a bar of 10% and 69% for predicting no change", "least_change_taken_as_resolved": "17%"}}}, "density_g_per_cm3": {"mean": 6.115, "standard_error": 0.058, "cells": 5}, "youngs_modulus_gpa": {"mean": 116.563, "standard_error": 3.857, "cells": 5}, "refractive_index": {"mean": 2.062, "standard_error": 0.012, "cells": 4}, "static_dielectric_constant": {"mean": 14.563, "standard_error": 0.363, "cells": 4}, "mean_coordination": {"mean": 5.375, "standard_error": 0.071, "cells": 5}, "mean_bond_length_angstrom": {"mean": 2.069, "standard_error": 0.008, "cells": 5}, "formation_energy_ev_per_atom": {"mean": -2.085, "standard_error": 0.009, "cells": 5}, "reuss_lower_bound_on_youngs_modulus_gpa": 109.013, "neighbours": {"Al": {"O": {"number": 4.674, "median_distance_angstrom": 1.816}}, "In": {"O": {"number": 5.688, "median_distance_angstrom": 2.162}}, "O": {"Al": {"number": 0.7, "median_distance_angstrom": 1.816}, "In": {"number": 2.075, "median_distance_angstrom": 2.162}, "Sn": {"number": 0.528, "median_distance_angstrom": 2.064}, "Zn": {"number": 0.199, "median_distance_angstrom": 2.01}}, "Sn": {"O": {"number": 5.786, "median_distance_angstrom": 2.064}}, "Zn": {"O": {"number": 4.357, "median_distance_angstrom": 2.01}}}, "notes_on_the_results": {"remarks": ["1 of the 6 melts showed Bragg peaks at first, and ended amorphous only when cooled again, faster.", "Cell 6 gave no relaxation. The relaxation stalled.", "HSE06's highest filled and lowest empty levels at Γ, which may be a defect's, lie 2.59, 2.59, 2.22, 2.65 eV apart in the cells. It puts the six levels on each side of the gap 1.11 eV further apart, on average, than r²SCAN does.", "No Tauc gap is given, since the fitted line ends below the cells' lowest transitions.", "The cells' own indices are 2.070, 2.049, 2.092, 2.036, and those cells' mean density is 6.108 g/cm³."]}, "run_times": ["r²SCAN response to a field in our DFT code, 4 runs (96 to 104 atoms): 25 to 30 s each on one H100."]}